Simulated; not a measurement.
{"formula": "Ca2HfTiO6", "space_group": "P2_1/c", "property": "Bader charges", "method": {"name": "r²SCAN, with Bader's analysis of the density", "program": "our DFT code", "known_error": "In our tests on over 100 crystals, our DFT code's and VASP's mean charges of an element differed by 0.01 e in the median, and by about 0.3 e at most, in perchlorates, where our DFT code's match a calculation with all the electrons."}, "notes": ["A Bader charge is not an oxidation state: in a salt it's usually smaller, and in an alloy it also counts how the atoms share the space.", "Our own script averages the atoms' charges, and gives any maximum of the density on a bond between two like atoms of a non-metal or metalloid to those atoms.", "The values leave out spin–orbit coupling.", "The remaining notes are on the crystal's structure and ground state.", "In a wide-gap oxide of Ti, V, Nb, Ta, Mo or W, the gap in r²SCAN is typically 0 to 15% below the measured edge of absorption, by our tests."], "structure": {"cell": {"a": 5.458, "b": 5.6, "c": 9.501, "beta": 124.85}, "sites": [["Ca", "4e", 0.2618, 0.0479, 0.7501], ["Hf", "2a", 0, 0, 0], ["Ti", "2d", 0.5, 0, 0.5], ["O", "4e", 0.1656, 0.0288, 0.2572], ["O", "4e", 0.2587, 0.6991, 0.0477], ["O", "4e", 0.3524, 0.2117, 0.0489]], "relaxed_in": "r²SCAN", "starting_structure": "a calculated one from the Alexandria database"}, "values": {"mean_charges_e": {"Ca": 1.6, "Hf": 2.66, "Ti": 2.37, "O": -1.37}, "mean_basin_volumes_Å3": {"Ca": 11.5, "Hf": 9.7, "Ti": 6.8, "O": 13.3}}, "ground_state": {"method": "r²SCAN", "program": "our DFT code", "energy_above_hull_meV_per_atom": 12, "magnetic_order": "none"}, "run_times": {"this_property": ["Our DFT code, r²SCAN single point with Bader charges (20 atoms, 160 k-points): 15 s on 16 vCPUs (AMD EPYC)."]}}